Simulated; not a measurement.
{"formula": "K3SmGa3B12S12I", "space_group": "P6_322", "property": "the gap and the moments in a hybrid functional", "method": {"name": "a hybrid functional, starting from the crystal as relaxed in r²SCAN", "program": "dft", "settings": {"hybrid": "B3LYP"}, "run_in": "B3LYP", "as_run": ["The DFT code calculated the crystal as relaxed in r²SCAN, with no atom moved, in B3LYP, which has 20% exact exchange at every range, with parameters fitted to molecules."], "in_general": "Bands and any moments are made self-consistent in the hybrid from the ground state's magnetic order, with atoms held and without spin–orbit coupling. The less a crystal screens, the more exact exchange it needs. In our tests against 125 nonmagnetic solids' measured gaps, HSE06 was mostly nearer where PBE0 gave under 5 eV, which averaged 0.5 too wide. PBE0 was nearer above. Beyond 6.5 eV both fell short. The DFT code gives the levels and the moments, and our own scripts find the band edges among them.", "caveats": ["The 4f electrons of Sm are held in the core, so these bands lack their levels, some of which may really lie inside a gap.", "Spin–orbit coupling, which is left out, may narrow this gap. In our tests on 207 iodides, pooled over methods from PBE and r²SCAN to hybrids and G₀W₀, it took 0.2 eV off the gap in the median, and up to 0.5.", "Our PAW files hold the 4f electrons of Sm in the core, as those of a trivalent ion, so its 4f moments and levels are left out unless a method treats that shell by name."]}, "notes": ["The DFT code calculated the crystal as relaxed in r²SCAN, with no atom moved, in B3LYP, which has 20% exact exchange at every range, with parameters fitted to molecules.", "The 4f electrons of Sm are held in the core, so these bands lack their levels, some of which may really lie inside a gap."], "structure": {"cell": {"a": 12.94, "c": 9.311}, "sites": [["K", "6g", 0.782, 0, 0], ["Sm", "2c", "1/3", "2/3", 0.25], ["Ga", "6g", 0.4601, 0, 0], ["B", "12i", 0.2047, 0.5365, 0.7842], ["B", "12i", 0.2527, 0.5889, 0.6064], ["S", "12i", 0.0671, 0.3936, 0.8212], ["S", "12i", 0.1589, 0.5072, 0.447], ["I", "2b", 0, 0, 0.25]], "relaxed_in": "r²SCAN", "starting_structure": "a measured one from the Crystallography Open Database"}, "values": {"band_gap_by_B3LYP_in_eV": 3.9}, "notes_on_the_results": {"notes": ["Band gap (B3LYP): 3.90 eV, direct, at Γ. Spin–orbit coupling, which is left out, may narrow this gap. In our tests on 207 iodides, pooled over methods from PBE and r²SCAN to hybrids and G₀W₀, it took 0.2 eV off the gap in the median, and up to 0.5. r²SCAN's own gap is 2.78 eV, and direct."]}, "run_times": {"this_calculation": ["B3LYP single point with band energies (64 atoms, 2×2×2 k-mesh, bands at 3 k-points): 18 min on 32 vCPUs (AMD EPYC)."]}}